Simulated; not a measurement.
{"property": "capture of carriers at a defect's level", "host": "α-quartz SiO₂", "formula": "SiO2", "space_group": "P3_221", "defect": "F on a site of O next to P on a site of Si", "symbol": "F_O–P_Si", "level": "(+1/0)", "series": ["Capture at the levels of F_O–P_Si in α-quartz SiO₂", "Capture at the (+1/0) level of F_O in α-quartz SiO₂, alone and with a neighbouring defect", "Capture at the (+1/0) level of P_Si in α-quartz SiO₂, alone and with a neighbouring defect"], "method": "Every value is calculated by DFT, and not measured, in our plane-wave PAW DFT code. Each is under its method's name: the screened hybrid HSE06; DD-r²SCAN, which is r²SCAN with a share of 1/ε∞ = 0.417 of unscreened exact exchange; the middle-range hybrid HISS; or plain r²SCAN, whose gap is too narrow. The cell has 144 sites, on r²SCAN's lattice, with one mean-value k-point and smooth cutoffs centred on 510 eV (HSE06 and HISS) and 570 eV (DD-r²SCAN and r²SCAN). Each charge's start came from a search of many sites, shapes and spins in r²SCAN and HSE06, on an earlier build. HSE06 relaxed those starts. To find two states that a downhill path joins, one charge's structure is then given the other charge and relaxed. Each method relaxed both states at those spins, and followed each along the line through the minima, with closed shells kept unpolarised. Lower electronic states were searched for at both minima's structures, and not at the other points. The points take a looser SCF tolerance than the default, which moved a test's energy by under 0.2 meV. Where the carrier leaves its orbital on the defect, the difference of the two curves is extended as a straight line. Levels have Kumagai and Oba's correction (Phys. Rev. B 89, 195205), and count from that method's own band edges. The ions beyond the cell are added, as a second vibration that a point charge displaces, to the relaxation energies, Huang–Rhys factors, light, barriers and cross-sections. Cross-sections follow Alkauskas, Yan and Van de Walle (Phys. Rev. B 90, 075202), on each method's anharmonic curves. All take HSE06's electron–phonon coupling with the bands within 26 meV of the edge, uncorrected for the cell's charge, and a point charge's Sommerfeld factor at HSE06's harmonic mean mass. That analysis is by our own code. There is no spin–orbit coupling, dispersion term, vibrational entropy or narrowing of the gap by vibrations.", "lab_check": {"result": "This kind missed most of the marks that were set before it was compared with measurements. Only its levels passed. The figures are HSE06's, mostly for Si, Ge and GaN, and no gate oxide or silicon nitride was checked.", "levels": "Passed in HSE06 and DD-r²SCAN, and missed in the other two. 55 of 57 were found, and missed by 0.13 eV on average (10% of the gap), and by up to 0.67. DD-r²SCAN's missed by 0.13, HISS's by 0.18 and r²SCAN's by 0.28. Differences within a host missed by 0.14 eV, which is 90% of their mean size, though those over 0.2 eV had the right sign in 93% of pairs. The only three in oxides (Ga₂O₃ and ZnO) were all about 0.4 eV too shallow (34 to 71% of their depth). HSE06's gaps of GaN and AlN are 8% too narrow, and the other hybrids' 5 to 16% too wide. Oxides' gaps may be further off.", "relaxation_energies": "Missed. 20 were too large by 0.17 eV on average (53% of the measured mean), as an offset and not a factor, and the other hybrids' were larger still. In GaN about 0.07 eV of that comes from how the measured ones are defined. Changes within a host were good to 28%, and those over 0.1 eV had the right sign in 96% of pairs. Ten phonon energies were 37% too low, largely as they leave out the ions beyond the cell.", "light": "Missed. All 16 energies were too low, by 0.45 eV on average (17%; DD-r²SCAN's missed by 12% and HISS's by 11%) and by up to 1.3 in ZnO, though changes over 0.2 eV within a host all had the right sign. Ten widths in GaN were within 11% on average, but their order was unreliable.", "cross_sections": "Missed badly. 30 of 44 got a value. The 16 that release under three times their relaxation energy were off by a median factor of 10, and by up to 10⁵. The other 14 were off by a median factor of about 6,000, and by up to 10¹⁰ or more, nearly all too low, as were all 7 at attractive centres.", "barriers": "Missed. The cross-sections' own had a value for only 11, which missed by 0.02 eV on average, or as much as their size. Of the 16 classical barriers on the curves, 8 were under 0.1 eV, and the rest were 0.12 to 2.3 eV. So a high barrier or a small cross-section here doesn't show that the real capture is slow."}, "known_error": "A random sample, of 69 levels of 25 defects, was repeated in HSE06 in a cell about twice as large, at one k-point. In gaps over 2 eV the levels moved by 0.3% of the gap on average, the relaxation energies by 1.5% of their mean and the barriers by 5% of theirs. In narrower gaps those were 1.3%, 7% and 27%, the last mostly in a few cases. Cross-sections typically moved under twofold, but at worst by over 10⁵ (in Ge). By the later, fuller set of those repeats, about one in nine distances between the minima, and one in seven Huang–Rhys factors, moved by 10% or more. Searching 26 crossings in all coordinates changed their barriers by about 20% of their mean, and lowered 5 by over 0.1 eV. In a small cell, VASP's HSE06 repeated 172 sums of the two relaxation energies to 0.3% of their mean in the wider gaps, and to 0.5% in the narrower. In one more it ended in another electronic state, and was 55% higher. A barrier that rests on an extended curve is rough. Searching 61 defects again, with three times the random moves, found a lower state at 7 of their 183 stable charges (4%).", "definitions": "Q is the mass-weighted distance along the straight line from the higher charge's minimum (x = 0) to the lower's (x = 1). A charge's relaxation energy is its energy at the other's structure above its own minimum. Its phonon energy is from the cell's curvature along Q about that minimum, and its Huang–Rhys factor counts the phonons in its relaxation. A barrier on the curves is the least classical energy at which the two states meet, with the carrier at its band's edge. Tunnelling or a crossing off the line can make a real activation energy far lower, and a repulsive centre's field adds to it. Marcus's is (released − λ)²/4λ, for the mean relaxation energy λ, where the two are within twofold. A capture is inverted if it releases more than the final charge's relaxation energy. Light's energies are vertical ones, between the level and that band's edge. They're given where they lie in the gap and both charges keep the carrier on the defect, and don't show that it glows. A width is at half height, for a Gaussian. It takes one vibration along the line for all those in the cell, and so is narrower than they would give wherever soft and stiff ones both take part. A cross-section is for direct capture by many phonons alone, into one final structure, and is the coefficient over √(3kT/m), with the density-of-states mass. It leaves out capture through excited or hydrogen-like states, other vibrations, Auger capture and light, so a real one can be far larger. The carrier is taken to be in its band, though many oxides trap holes by themselves. A host's atom between the sites, with an empty site beside it, has sometimes just swung aside by about 1 Å, with its bonds whole. A small v is a vacancy.", "notes_with_values_in_HSE06_unless_they_name_another_method": ["Some of these results are doubtful; see the notes after them."], "band_gap_eV": {"HSE06": 7.82, "DD-r²SCAN": 10.58, "HISS": 8.97, "r²SCAN": 6.61}, "level_above_valence_band_eV": {"HSE06": 2.74, "DD-r²SCAN": 4.58, "HISS": 3.5, "r²SCAN": 1.98}, "distance_between_the_minima_u½Å": {"HSE06": 2.73, "DD-r²SCAN": 2.82, "HISS": 2.81, "r²SCAN": 2.85}, "longest_move_of_an_atom_Å": {"HSE06": 0.22, "DD-r²SCAN": 0.21, "HISS": 0.21, "r²SCAN": 0.23}, "part_of_each_relaxation_energy_from_ions_beyond_the_cell_eV": 0.33, "states": [{"charge": 1, "net_spin_μB": 1, "structure_in_HSE06": "One P lies between the sites, with 3 O at 1.51 to 1.54 Å. One F lies on a 2-fold site of O, with 1 Si at 1.58 Å. A 4-fold site of Si is empty, 1.13 Å from the P and 1.76 Å from the F. Those two atoms are 2.88 Å apart.", "relaxation_energy_eV": {"HSE06": 1.62, "DD-r²SCAN": 1.77, "HISS": 1.74, "r²SCAN": 1.55}, "phonon_energy_meV": {"HSE06": 37, "DD-r²SCAN": 38, "HISS": 38, "r²SCAN": 35}, "Huang_Rhys_factor": {"HSE06": 37.0, "DD-r²SCAN": 40.0, "HISS": 40.0, "r²SCAN": 37.0}}, {"charge": 0, "net_spin_μB": 0, "structure_in_HSE06": "One P lies between the sites, with 3 O at 1.59 to 1.63 Å. One F lies 0.33 Å from a 2-fold site of O, with 1 Si at 1.57 Å. A 4-fold site of Si is empty, 1.34 Å from the P and 1.87 Å from the F. Those two atoms are 3.20 Å apart.", "relaxation_energy_eV": {"HSE06": 1.92, "DD-r²SCAN": 2.04, "HISS": 2.03, "r²SCAN": 1.86}, "phonon_energy_meV": {"HSE06": 44, "DD-r²SCAN": 44, "HISS": 44, "r²SCAN": 41}, "Huang_Rhys_factor": {"HSE06": 39.0, "DD-r²SCAN": 42.0, "HISS": 41.0, "r²SCAN": 40.0}}], "electron_capture": {"reaction": "F_O–P_Si(+1) + e⁻ → F_O–P_Si(0)", "centre": "attractive", "energy_released_eV": {"HSE06": 5.08, "DD-r²SCAN": 6.0, "HISS": 5.47, "r²SCAN": 4.63}, "Marcus's_barrier_eV": {"HSE06": 1.55, "DD-r²SCAN": 2.21, "HISS": 1.7, "r²SCAN": 1.25}, "emitted_light_eV": {"HSE06": 3.16, "DD-r²SCAN": 3.96, "HISS": 3.44, "r²SCAN": 2.76}, "its_width_at_0_K_eV": {"HSE06": 0.77, "DD-r²SCAN": 0.79, "HISS": 0.79, "r²SCAN": 0.75}, "absorbed_light_that_frees_the_carrier_eV": {"HSE06": 6.7, "DD-r²SCAN": 7.77, "HISS": 7.22, "r²SCAN": 6.18}, "doubts_on_the_cross_section": "An attractive centre often captures much faster through its hydrogen-like states.", "direct_multiphonon_cross_section_at_300_K_cm²": {"HSE06": 9.6e-24, "DD-r²SCAN": "under 1e-24", "HISS": "under 1e-24", "r²SCAN": 8.5e-22}, "in_HSE06": {"coupling_eV_per_u½Å": 0.048, "coupling_taken_at": "F_O–P_Si(0)", "Sommerfeld_factor_at_300_K": 25.0, "coefficient_at_300_K_cm³_per_s": 1.6e-16, "cross_section_cm²": {"150 K": "under 1e-24", "450 K": 2e-22}, "its_activation_energy_near_300_K_eV": 0.16}}, "hole_capture": {"reaction": "F_O–P_Si(0) + h⁺ → F_O–P_Si(+1)", "centre": "neutral", "energy_released_eV": {"HSE06": 2.74, "DD-r²SCAN": 4.58, "HISS": 3.5, "r²SCAN": 1.98}, "barrier_rests_on_an_extended_curve_in": "r²SCAN", "barrier_on_the_curves_eV": {"r²SCAN": 0.04}, "Marcus's_barrier_eV": {"HSE06": 0.14, "DD-r²SCAN": 0.94, "HISS": 0.35, "r²SCAN": 0.01}, "emitted_light_eV": {"HSE06": 1.13, "DD-r²SCAN": 2.81, "HISS": 1.76, "r²SCAN": 0.43}, "its_width_at_0_K_eV": {"HSE06": 0.68, "DD-r²SCAN": 0.71, "HISS": 0.71}, "absorbed_light_that_frees_the_carrier_eV": {"HSE06": 4.66, "DD-r²SCAN": 6.62, "HISS": 5.53, "r²SCAN": 3.84}, "direct_multiphonon_cross_section_at_300_K_cm²": {"HSE06": 1.6e-18, "DD-r²SCAN": "under 1e-24", "HISS": 6.3e-21, "r²SCAN": 1.1e-16}, "in_HSE06": {"coupling_eV_per_u½Å": 0.0029, "coupling_taken_at": "F_O–P_Si(+1)", "Sommerfeld_factor_at_300_K": 1.0, "coefficient_at_300_K_cm³_per_s": 9.2e-12, "cross_section_cm²": {"150 K": 1.3e-18, "450 K": 2.6e-18}, "its_activation_energy_near_300_K_eV": 0.02}}, "agreement_between_methods": {"the_level_lies": {"in the gap's lower half": "HSE06, DD-r²SCAN, HISS and r²SCAN"}, "the_lower_barrier_on_the_curves_is": {"the hole's": "HSE06, DD-r²SCAN, HISS and r²SCAN"}, "the_electron's_capture_is": {"inverted": "HSE06, DD-r²SCAN, HISS and r²SCAN"}, "the_hole's_capture_is": {"inverted": "HSE06, DD-r²SCAN, HISS and r²SCAN"}, "range_of_λ_among_the_hybrids_as_percent_of_its_mean": 7}, "atoms_in_HSE06": {"orbital_that_takes_the_carrier": "By Löwdin's projections at x = 0.5 and one k-point, which can make like atoms differ, it has 60% on P1 (mostly p), 10% on O2 (mostly p), 10% on O3 (mostly p) and 10% on O1 (mostly p), and 0% on the half of the atoms that is furthest from the defect.", "bonds_and_near_distances_that_change_most_Å_from_+1_to_0": ["O3–P1 1.544 → 1.629", "O2–P1 1.544 → 1.627", "O1–P1 1.511 → 1.592", "Si3–O2 1.685 → 1.629", "Si2–O3 1.686 → 1.631", "Si4–O1 1.659 → 1.610"], "columns": "atom | place at x = 0, in Å from the defect's middle | move to x = 1, in Å | moments at x = 0 and 1, in μB | Bader charges likewise", "nearest_atoms": ["P1 | 0.28 -1.19 0.55 | -0.03 -0.17 0.13 | 0.56 0.00 | 3.08 2.38", "F1 | -0.39 1.35 -0.63 | 0.12 0.15 -0.03 | 0.00 0.00 | -0.87 -0.87", "O1 | -1.02 -0.64 1.09 | -0.03 0.16 -0.14 | 0.10 0.00 | -1.60 -1.63", "O2 | 1.44 -0.23 0.89 | -0.04 -0.02 0.05 | 0.11 0.00 | -1.58 -1.62", "O3 | 0.19 -1.40 -0.97 | 0.05 0.04 0.03 | 0.10 0.00 | -1.58 -1.61", "Si1 | -1.36 1.89 -1.76 | 0.05 0.02 0.01 | 0.00 0.00 | 3.36 3.36", "Si2 | 1.16 -2.51 -1.79 | -0.03 0.07 0.02 | 0.01 0.00 | 3.34 3.34", "Si3 | 2.66 -0.51 2.02 | -0.06 0.00 -0.01 | 0.01 0.00 | 3.35 3.34", "Si4 | -2.46 -0.41 1.89 | 0.06 0.03 -0.05 | 0.01 0.00 | 3.35 3.35"]}, "curves_in_HSE06": {"columns": "x | Q in u½Å | the cell's energy in eV above its own minimum, of F_O–P_Si(+1) | of F_O–P_Si(0). Brackets mark a point that the curve leaves out, as one charge's electrons are changing their state there or before it, and a dash one that wasn't obtained.", "points": ["-1.46 | -3.99 | 2.598 | (7.492)", "-1.07 | -2.93 | 1.401 | 5.784", "-0.70 | -1.91 | 0.599 | 4.162", "-0.33 | -0.91 | 0.137 | 2.702", "0.00 | 0.00 | 0.000 | 1.583", "0.25 | 0.68 | 0.078 | 0.915", "0.75 | 2.05 | 0.719 | 0.106", "1.00 | 2.73 | 1.287 | 0.000", "1.29 | 3.52 | 2.141 | 0.144", "1.59 | 4.35 | 3.213 | 0.599", "1.90 | 5.21 | (4.333) | 1.391", "2.25 | 6.14 | – | 2.582"]}, "host_crystal": {"primitive_cell_Å": ["4.9192 0.0000 0.0000", "-2.4596 4.2602 0.0000", "0.0000 0.0000 5.4160"], "supercell_matrix": [[-2, 1, 0], [-2, -3, 0], [2, 1, 2]], "nearest_image_Å": 13, "means_over_directions_in_r²SCAN": {"optical_permittivity": 2.4, "static_permittivity": 4.5, "mean_longitudinal_optical_phonon_meV": 124}, "masses_of_one_band_and_valley_in_HSE06": {"electron": {"density_of_states": 0.49, "harmonic_mean": 0.49}, "hole": {"density_of_states": 4.2, "harmonic_mean": 3.0}}}, "notes_on_the_results": {"notes_with_values_in_HSE06_unless_they_name_another_method": ["This F_O–P_Si(+1) lies 0.03 eV above the lowest that was found at that charge. The level between the two charges' lowest states is at 2.78 eV from the valence band's edge.", "In F_O–P_Si(+1), P has left its site.", "F_O–P_Si(+1) is never the lowest charge (a negative U), by at least 0.44 eV: +2 and 0 are equal at 3.21 eV from the valence band's edge.", "In F_O–P_Si(0), P has left its site.", "A level that involves a strongly relaxed state can depend on the cell. "]}, "run_times": ["HSE06 relaxation and search for lower electronic states in our DFT code, 3 runs (144 atoms): 17 to 25 s each on one H100.", "HSE06 in our DFT code: both charges' relaxations, the points of both curves, and the searches for lower electronic states (144 atoms): 116 s on one H100.", "HSE06 relaxation of the perfect supercell, and band edges in the primitive cell, in our DFT code (144 atoms): 15 s on one H200.", "HSE06 electron–phonon couplings with the band edges in our DFT code (144 atoms): 110 s on one H100.", "DD-r²SCAN in our DFT code: both charges' relaxations, the points of both curves, and the searches for lower electronic states (144 atoms): 224 s on one H100.", "DD-r²SCAN relaxation of the perfect supercell, and band edges in the primitive cell, in our DFT code (144 atoms): 16 s on one H200.", "HISS in our DFT code: both charges' relaxations, the points of both curves, and the searches for lower electronic states (144 atoms): 185 s on one H100.", "HISS relaxation of the perfect supercell, and band edges in the primitive cell, in our DFT code (144 atoms): 24 s on one H200.", "r²SCAN in our DFT code: both charges' relaxations, the points of both curves, and the searches for lower electronic states (144 atoms): 590 s on 32 vCPUs (AMD EPYC 9755).", "r²SCAN relaxation of the perfect supercell, and band edges in the primitive cell, in our DFT code (144 atoms): 10 s on 32 vCPUs (AMD EPYC)."]}